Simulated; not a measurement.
{"formula": "Sc2MnFe3", "space_group": "P6_3/mmc", "property": "magnetocrystalline anisotropy and orbital moments", "method": {"name": "r²SCAN with spin–orbit coupling, in the projected form, by second variation, summed by tetrahedra, without the spins' canting", "program": "dft", "known_error": "On 20 ferromagnetic metals in our tests, given their measured structures and orders, it had the measured easy direction for 16 and the anisotropy constant within a factor of two for 10, but another order can reverse its sign. r²SCAN has no unique form for spins that can tilt. On 60 random magnets with small cells, in the DFT code but with smearing, older PAW data and coarser k-meshes, the spin–orbit part in its multicollinear form, which we trust less, differed from the projected form's by a median of 21%, and had the other sign for 6."}, "notes": ["The anisotropy is for 0 K, and includes the dipolar energy. We haven't tested the orbital moments against measurements.", "The remaining notes are on the crystal's structure and ground state.", "r²SCAN puts the magnetic metals Cr, Fe and Co too low in energy beside many of their compounds, so one that has been made can seem unstable, most of all where that element is among its competing phases.", "r²SCAN can give a metal moments that are too large, or that the real one lacks, and can choose the wrong order."], "caution": "The crystal's structure or ground state is in some doubt; see the notes after the results.", "values": {"anisotropy_constant_MJ_per_m3": 0.42, "anisotropy_energy_meV_per_magnetic_atom": 0.059, "easy_axis": "c", "direction_is_clear_of_the_k_point_error": true, "orbital_moments_μB": {"spins along c": {"Sc": -0.003, "Mn": 0.002, "Fe": 0.05}, "spins along a": {"Sc": -0.001, "Mn": 0.008, "Fe": 0.042}}}, "structure": {"cell": {"a": 5.029, "c": 8.191}, "sites": [["Sc", "4f", "1/3", "2/3", 0.0655], ["Mn", "2a", 0, 0, 0], ["Fe", "6h", 0.8283, 0.6566, 0.25]], "relaxed_in": "r²SCAN", "starting_structure": "a calculated one from the Alexandria database"}, "ground_state": {"method": "r²SCAN", "program": "dft", "energy_above_hull_meV_per_atom": 73, "magnetic_order": "antiferromagnetic"}, "notes_on_the_results": {"notes": ["In the calculated order, spins are parallel out to 2.44 Å, and opposed in half of the Fe–Mn pairs at 2.54 Å and in none of the Fe–Fe pairs at 2.59 Å. The real crystal's pattern can be another.", "Spin–orbit coupling is added to the collinear state by second variation. In r²SCAN the spin moments within atomic spheres are Sc ±0.31 and ±0.05; Mn ±3.18; Fe ±2.37 μB. The magnetic atoms are taken to be those of Mn and Fe.", "The easy axis is c. Spins at right angles to it, along a, cost 0.059 meV per magnetic atom more, so K = 0.42 MJ/m³, to within about 0.02 from the k-points and how they are summed.", "In meV per magnetic atom, the energy along a less that along c is made of +0.130 from spin–orbit coupling in second variation with smearing, −0.001 from removing the smearing and −0.070 from the dipolar fields between the atoms (without a sample's shape). Half the change in each element's spin–orbit energy is Sc +0.001, Mn −0.013, Fe +0.141. That splits what two elements cause together equally between them, and would add up to the first part if second order were exact.", "Orbital moments are means over a site's atoms, projected on orthogonalised (Löwdin) atomic orbitals, in second variation, and positive where parallel to the atom's spin.", "The dipolar part is summed over the spin density of the run without spin–orbit coupling. It leaves out each atom's field on itself, taking an atom to be all the points that lie nearest to it. With touching spheres as the atoms, it would be −0.072 meV per magnetic atom, in place of −0.070.", "In its projected form, r²SCAN sees the spin density only along the direction that is being tested, so a tilt of the spins away from that direction has no exchange field. Symmetry lets the spins cant when they lie along some of these directions. The projected form leaves out the energy of that canting, which can exceed the whole anisotropy, and reverse its sign.", "The finest k-mesh has 2,560 points. The directions' energies are summed on it by tetrahedra, which have no smearing but converge more slowly with the k-mesh. The density, the spin and orbital moments and the elements' shares have a Gaussian smearing of 0.1 eV. The PAW data and the cutoff, of 561 eV, are the defaults of the DFT code.", "The remaining notes are on the crystal's structure and ground state.", "In its magnetic order, a distortion shifts atoms by up to 0.03 Å, which is averaged out in the structure that is given."]}, "run_times": {"this_property": ["r²SCAN single point (12 atoms, 320 k-points, spin-polarised): 76 s on 4 vCPUs (Intel Xeon).", "NumPy and SciPy, dipolar sum over the spin density: 9 s on 4 vCPUs (Intel Xeon).", "r²SCAN single point with force-theorem magnetic anisotropy, continued from the converged state (12 atoms, 320 k-points, 2,560-point k-mesh for the non-self-consistent bands, spin-polarised): 11 min on 4 vCPUs (Intel Xeon).", "Together these used 49 vCPU-minutes."]}}